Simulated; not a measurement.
{"formula": "CaMgAu4", "space_group": "C2/m", "property": "Bader charges", "method": {"name": "r²SCAN, with Bader's analysis of the density", "program": "our DFT code", "known_error": "In our tests on over 100 crystals, our DFT code's and VASP's mean charges of an element differed by 0.01 e in the median, and by about 0.3 e at most, in perchlorates, where our DFT code's match a calculation with all the electrons."}, "notes": ["A Bader charge is not an oxidation state: in a salt it's usually smaller, and in an alloy it also counts how the atoms share the space.", "Our own script averages the atoms' charges, and gives any maximum of the density on a bond between two like atoms of a non-metal or metalloid to those atoms.", "Electrons between the atoms, as in an electride, count as an atom's unless the density has a maximum there.", "The values leave out spin–orbit coupling."], "values": {"mean_charges_e": {"Ca": 1.42, "Mg": 1.64, "Au": -0.76}, "mean_basin_volumes_Å3": {"Ca": 12.6, "Mg": 5.7, "Au": 25.0}}, "structure": {"cell": {"a": 9.448, "b": 3.7, "c": 7.191, "beta": 109.89}, "sites": [["Ca", "2a", 0, 0, 0], ["Mg", "2c", 0, 0, 0.5], ["Au", "4i", 0.3405, 0, 0.206], ["Au", "4i", 0.338, 0, 0.6541]], "relaxed_in": "r²SCAN", "starting_structure": "a calculated one from the Alexandria database"}, "ground_state": {"method": "r²SCAN", "program": "our DFT code", "energy_above_hull_meV_per_atom": 63, "magnetic_order": "none"}, "run_times": {"this_property": ["Our DFT code, r²SCAN single point with Bader charges (6 atoms, 810 k-points): 38 s on 4 vCPUs (AMD EPYC)."]}}